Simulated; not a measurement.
{"formula": "CaCo2Mn4O12", "space_group": "C2", "property": "band gap", "method": {"name": "HSE06, without phonons or spin–orbit coupling", "program": "dft", "known_error": "In our tests on 44 magnetic insulators of 3d metals, HSE06 missed the measured gap, mostly an edge of absorption, by 0.7 eV on average, and was usually too wide."}, "notes": ["The least direct gap is taken within one spin.", "If this gap lies between the filled and the empty d levels of Co, HSE06 may overstate it, since in pyrite it sets such levels over 1 eV farther apart than GW does (Zhang and Jiang, 2021, Front. Chem. 9, 747972).", "HSE06's band edges were sought on its k-mesh, at points where the ground state's bands lie at or near their edges, and where its own levels pointed to a narrower gap. So a place that symmetry doesn't fix is usually taken from those bands, and is only rough.", "Excitations within a partly filled d shell can absorb light far below this gap.", "Coordinates of k are in the reciprocal axes of the conventional cell.", "The remaining notes are on the crystal's structure and ground state.", "r²SCAN+U+rVV10 can choose the wrong magnetic order, or give one to a crystal that really has none."], "caution": "The crystal's structure or ground state is in some doubt; see the notes after the results.", "structure": {"cell": {"a": 8.488, "b": 4.894, "c": 10.087, "beta": 98.64}, "sites": [["Ca", "2a", 0, -0.0064, 0], ["Co", "4c", 0.2101, 0.1558, 0.2733], ["Mn", "4c", 0.0435, 0.6535, 0.2781], ["Mn", "4c", 0.1239, 0.1556, 0.722], ["O", "4c", 0.0235, 0.3198, 0.1728], ["O", "4c", 0.0599, 0.9887, 0.3695], ["O", "4c", 0.1065, 0.4888, 0.63], ["O", "4c", 0.1382, 0.8256, 0.8278], ["O", "4c", 0.1898, 0.8208, 0.1728], ["O", "4c", 0.2268, 0.4889, 0.37]], "relaxed_in": "r²SCAN+U+rVV10 (U = 2.3 eV on Co and 1.7 eV on Mn)", "starting_structure": "a calculated one from the Alexandria database"}, "values": {"band_gap_eV": 3.34, "gap_type": "indirect", "valence_top_at": "near k = (0.17, 0.28, −0.11)", "conduction_bottom_at": "near k = (0.83, 0.28, −0.22)", "least_direct_gap_eV": 3.52, "least_direct_gap_at": "near k = (0, 0.45, 0)", "sizes_of_the_largest_moments_within_atomic_spheres_μB": {"Mn": 2.63}}, "ground_state": {"method": "r²SCAN+U+rVV10", "program": "dft", "energy_above_hull_meV_per_atom": 58, "band_gap_eV": 2.09, "magnetic_order": "ferromagnetic", "kind_of_order_is_decided_in_this_method": false}, "notes_on_the_results": {"notes": ["Both edges belong to the majority spin.", "The remaining notes are on the crystal's structure and ground state.", "The magnetic order is undecided, since the lowest states are too close to rank with confidence."]}, "run_times": {"this_property": ["HSE06 single point with band energies (19 atoms, 50 k-points, bands at 12 k-points, spin-polarised): 95 s on 16 vCPUs (AMD EPYC)."]}}